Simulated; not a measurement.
{"formula": "Li2AuSn", "space_group": "F-43m", "property": "Mössbauer parameters", "of": {"nucleus": "197Au"}, "method": {"name": "r²SCAN", "program": "dft", "known_error": "In our tests on ten salts, and no alloy, its splittings missed the measured ones by 0.4 mm/s on average, and by as much where they were small."}, "notes": ["The parameters are for atoms at rest. They are calculated with harder PAW data than usual. Velocities are for the γ ray of 77.3 keV.", "The line was fitted to shifts from −1.47 to +2.45 mm/s, so one outside that range may be further off.", "The values leave out spin–orbit coupling."], "values": {"sites": {"Au": {"isomer_shift_mm_per_s": null, "quadrupole_splitting_mm_per_s": 0}}}, "structure": {"cell": {"a": 6.478}, "sites": [["Li", "4a", 0, 0, 0], ["Li", "4c", 0.25, 0.25, 0.25], ["Au", "4b", 0.5, 0.5, 0.5], ["Sn", "4d", 0.75, 0.75, 0.75]], "relaxed_in": "r²SCAN", "starting_structure": "a measured one from the Crystallography Open Database"}, "ground_state": {"method": "r²SCAN", "program": "dft", "energy_above_hull_meV_per_atom": 0, "magnetic_order": "none"}, "notes_on_the_results": {"notes": ["At Au the isomer shift comes out as +3.02 mm/s.", "By Löwdin's projections, Au's d orbitals hold 9.71 electrons. These counts move charge from anions to cations, so they compare only between sites with like neighbours, and to about 0.03 electron.", "The isomer shift is against a source in Pt, from the density at the nucleus by a straight line that is fitted to the measured shifts of 12 sites. It misses those by nearly a fifth of their range, so the shift isn't given as a value."]}, "run_times": {"this_property": ["r²SCAN single point with electric field gradients, 2 runs (4 atoms, 800 eV cutoff): 19 s (18×18×18 k-mesh) and 45 s (25×25×25 k-mesh) on 4 vCPUs (AMD EPYC).", "r²SCAN single point (4 atoms, 15×15×15 k-mesh): 8 s on 4 vCPUs (AMD EPYC).", "Together these used 4.8 vCPU-minutes."]}}